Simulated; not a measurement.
{"what": "The passage of one Mo atom through graphene with a divacancy whose 4 rim atoms are replaced by N.", "series": ["Metals through graphene with a divacancy whose 4 rim atoms are replaced by N (the metal changes)", "Mo through openings in graphene (the opening changes)"], "method": "Plane-wave PAW DFT in our DFT code, with a smooth cutoff about 510 eV, Gaussian smearing of 0.05 eV, a dipole correction and a search for lower electronic states at each minimum and top. Structures, and every value that names no other method, are from r²SCAN+rVV10 on a shifted 2×2 k-mesh, at its own lattice constant. The values of HSE06+rVV10, rev-vdW-DF2, RPBE are single points at those structures, and not their own minima or saddles. HSE06's rVV10 has our DFT code's own fitted damping. RPBE has no dispersion. Each value under energies includes the change that r²SCAN+rVV10 gave on a shifted 4×4 k-mesh. The periodic cell is neutral, with one guest, and the sheet free-standing, with no substrate, metal film or field. Energies are static, with no zero-point or thermal terms, and with collinear spin and no spin–orbit coupling.", "search": "The learned potential PET-MAD-S 1.6 proposed the structures: it dropped the atom on up to ten spots of each face (or of one, where they're alike) and put it at 16 random places in the sheet, all within 2.5 Å of the defect's middle, and relaxed 6 ways through, of which 1 had its minima relaxed in DFT. The minima and tops given here were then relaxed in r²SCAN+rVV10, with every atom free and the cell fixed, the tops by a climbing elastic band. The atom was also dropped into the widest channel in r²SCAN+rVV10 itself. The path is the lowest over all those hops, which may be joined through copies by symmetry. Hops that looked far lower than the highest weren't climbed. No path was tried on which the atom stays behind in place of one of the sheet's, so a lower route may exist.", "lab_check": "The barriers are unchecked, as we found no measured one for a metal's passage through a known opening. Against related measurements, mostly on supported sheets or bulk crystals, r²SCAN+rVV10 missed two of our marks. Taking a top under the free atom's energy plus 0.3 eV as passable, it gave 4 of 5 reported outcomes (3 of them inferred with DFT's help), but not the only one that was blocked, Au at bilayer silica. For K on graphene it gave a binding 46% (0.46 eV) stronger, and a height just over 7% lower, than those on graphite, against marks of 25% and 7%. It met our marks on 6 bond lengths in graphene's holes (1.2% off on average; 4 are EXAFS fits of N-doped carbon powders) and on adatoms' sites and magnetism (5 of 6 right, but not Co's site).", "known_errors": "The search can miss a lower path or minimum. A second one, with other random starts and twice the effort, moved 5 of 58 random cases' barriers by over 0.1 eV: one down by 0.4 eV (53%), and four up by 8 to 14%. Another learned potential led DFT to a barrier over 0.1 eV lower in 2 of 27 (by 4 to 5%), and to such a deeper minimum in 1 of 28 (by 7% of its binding). Cells about twice as large moved 10 barriers by 0.05 eV on average (1.5% of their mean, but 45% of the smallest), and their binding energies by up to 7%, though the cases that depend most on the k-mesh weren't among them. In 4 cases VASP, on the same structures, differed by up to 0.02 eV in the barrier (at most 8%) and up to 0.13 eV in the binding energy (29% of that one).", "definitions": "A minimum counts if the guest has pulled none of the sheet's atoms from its place and lies within 3.3 Å of the defect's axis, or else only where no other was found. A landing is the lowest such one that an atom dropped from that side relaxed into, which can lie within the sheet, or at which the proposed paths stopped at over 0.5 Å from the middle on that side, if the way from there has the same top. A barrier is the path's top over that landing, so it leaves out the energy to get away again afterwards. The binding energy is the free atom's and the empty sheet's, less that of the deepest minimum that counts, which needn't lie on the path. A height is over the sheet's middle plane, as that lies about the atom. The solid metal is bcc Mo.", "empty_sheet": {"cell": "C66N4", "unstrained_lattice_constant_A": 2.455, "faces_are_alike": true, "widest_straight_channel_radius_to_the_nuclei_A": 1.92, "buckling_A": 0.3, "cell_moment_muB": {"r²SCAN+rVV10": 0.0, "HSE06+rVV10": 0.0, "rev-vdW-DF2": 0.0, "RPBE": 0.0}, "work_function_of_the_upper_face_eV": 4.51, "about": "This is the lowest form that was found from starts near the plain cut. One whose atoms have hopped to other sites could be lower.", "largest_move_as_the_opening_relaxed_A": 0.17}, "free_atom_moment_muB": {"r²SCAN+rVV10": 6.0, "HSE06+rVV10": 6.0, "rev-vdW-DF2": 6.0, "RPBE": 6.0}, "outcome": "In r²SCAN+rVV10 the opening holds the atom 5.9 eV more tightly than the perfect sheet does, so getting away costs more than passing.", "energies": {"barrier_from_above_eV": {"r²SCAN+rVV10": 0.34, "HSE06+rVV10": 0.2, "rev-vdW-DF2": 0.49, "RPBE": 0.59}, "binding_energy_eV": {"r²SCAN+rVV10": 6.22, "HSE06+rVV10": 6.27, "rev-vdW-DF2": 6.54, "RPBE": 5.28}, "top_over_the_free_atom_eV": {"r²SCAN+rVV10": -5.88, "HSE06+rVV10": -6.07, "rev-vdW-DF2": -6.05, "RPBE": -4.69}, "deepest_minimum_over_the_solid_metal_eV": {"r²SCAN+rVV10": -0.23}, "top_over_the_solid_metal_eV": {"r²SCAN+rVV10": 0.11}, "deepest_minimum_over_an_adatom_on_the_perfect_sheet_eV": {"r²SCAN+rVV10": -5.93, "HSE06+rVV10": -6.01, "rev-vdW-DF2": -6.18, "RPBE": -5.46}, "top_over_an_adatom_on_the_perfect_sheet_eV": {"r²SCAN+rVV10": -5.59, "HSE06+rVV10": -5.81, "rev-vdW-DF2": -5.69, "RPBE": -4.87}}, "agreement": {"barrier_from_above": "The 4 functionals span 0.39 eV (115% of r²SCAN+rVV10's value), and agree on the sign.", "binding_energy": "The 4 functionals span 1.26 eV (20% of r²SCAN+rVV10's value), and agree on the sign.", "top_over_the_free_atom": "The 4 functionals span 1.38 eV (23% of r²SCAN+rVV10's value), and agree on the sign."}, "rates": {"about": "log₁₀ of the passages a second of an atom at the upper landing, by Arrhenius's law with an assumed, and not calculated, attempt frequency of 10¹³ per second. It leaves out getting away on the far side, and the atom's leaving by easier ways.", "at_100_C": {"r²SCAN+rVV10": 8.4, "HSE06+rVV10": 10.3, "rev-vdW-DF2": 6.4, "RPBE": 5.0, "spread_in_decades": 5.3}, "at_400_C": {"r²SCAN+rVV10": 10.5, "HSE06+rVV10": 11.5, "rev-vdW-DF2": 9.3, "RPBE": 8.6, "spread_in_decades": 2.9}}, "landing_from_above": {"height_A": 0.7, "nearest_neighbours_A": {"N": [2.04, 2.04, 2.04, 2.04]}, "guest_hirshfeld_moment_muB": 3.06, "guest_bader_charge_e": 1.43, "largest_move_of_a_sheet_atom_A": 0.52, "cell_moment_muB": {"r²SCAN+rVV10": 3.93, "HSE06+rVV10": 4.0, "rev-vdW-DF2": 3.23, "RPBE": 3.43}, "work_function_of_the_upper_face_eV": 4.06}, "top_of_the_path": {"height_A": 0.0, "nearest_neighbours_A": {"N": [2.0, 2.0, 2.0, 2.0]}, "guest_hirshfeld_moment_muB": 3.06, "guest_bader_charge_e": 1.5, "largest_move_of_a_sheet_atom_A": 0.37, "cell_moment_muB": {"r²SCAN+rVV10": 3.99, "HSE06+rVV10": 4.0, "rev-vdW-DF2": 3.16, "RPBE": 3.59}, "about_the_moments": "On the finer k-mesh r²SCAN+rVV10 gives the cell 3.76 μB, so these moments, and the splitting of any levels, come partly from the coarser one.", "work_function_of_the_upper_face_eV": 4.13, "energy_of_bending_the_sheet_alone_eV": 0.96}, "path": {"about": "From above to below, in r²SCAN+rVV10, without the finer mesh. Energies count from the landing from above, and the images' include the smearing's entropy.", "steps": [{"minimum_eV": 0.0, "height_A": 0.7, "nearest_neighbours_A": {"N": [2.04, 2.04, 2.04, 2.04]}}, {"hop": "climbed", "top_eV": 0.34, "images_height_A": [0.7, 0.63, 0.0, -0.63, -0.7], "images_eV": [0.0, 0.06, 0.35, 0.07, 0.0], "images_cell_moment_muB": [3.9, 3.9, 4.0, 3.9, 3.9]}, {"minimum_eV": 0.0, "height_A": -0.7, "nearest_neighbours_A": {"N": [2.04, 2.04, 2.04, 2.04]}}], "crosses_this_far_from_the_axis_A": 0.0}, "structures": {"about": "Cartesian positions in Å, from r²SCAN+rVV10, of the guest and of 24 of the sheet's atoms about its way.", "cell": [[14.728, 0.0, 0.0], [-7.364, 12.755, 0.0], [0.0, 0.0, 14.0]], "empty": ["C -1.75 2.47 -0.07", "N -0.57 1.83 -0.15", "C -1.82 3.90 -0.04", "C 1.82 -3.90 0.04", "N 0.57 -1.83 0.15", "C 1.75 -2.47 0.06", "N 1.87 0.43 -0.15", "C 3.02 -0.27 -0.07", "C 0.58 2.49 -0.12", "C 1.87 1.75 -0.12", "C -0.60 4.62 -0.04", "C 0.62 3.91 -0.06", "C 2.99 -1.72 0.00", "C 4.29 0.38 -0.04", "C 3.08 2.50 -0.06", "C -4.29 -0.38 0.04", "C -3.08 -2.50 0.06", "C -3.02 0.27 0.06", "N -1.87 -0.43 0.15", "C -2.99 1.72 0.00", "C -0.62 -3.91 0.06", "C 0.60 -4.62 0.04", "C -1.87 -1.75 0.12", "C -0.58 -2.49 0.12"], "landing_from_above": ["Mo 0.00 0.00 0.91", "C -1.76 2.49 0.21", "N -0.54 1.90 0.36", "C -1.81 3.90 0.06", "C 1.81 -3.90 0.07", "N 0.54 -1.90 0.37", "C 1.76 -2.49 0.22", "N 1.91 0.48 0.36", "C 3.04 -0.28 0.21", "C 0.65 2.56 0.14", "C 1.89 1.84 0.14", "C -0.60 4.63 -0.03", "C 0.64 3.94 -0.04", "C 2.99 -1.72 0.21", "C 4.29 0.38 0.06", "C 3.10 2.53 -0.04", "C -4.29 -0.38 0.07", "C -3.10 -2.53 -0.03", "C -3.04 0.28 0.22", "N -1.91 -0.48 0.37", "C -2.99 1.72 0.21", "C -0.64 -3.94 -0.03", "C 0.60 -4.63 -0.02", "C -1.90 -1.84 0.16", "C -0.65 -2.56 0.15"], "top_of_the_path": ["Mo 0.00 0.00 0.00", "C -1.77 2.50 0.10", "N -0.55 1.92 0.19", "C -1.82 3.92 0.11", "C 1.82 -3.92 -0.11", "N 0.55 -1.92 -0.19", "C 1.77 -2.50 -0.10", "N 1.94 0.48 0.19", "C 3.05 -0.29 0.10", "C 0.65 2.58 0.23", "C 1.91 1.85 0.23", "C -0.60 4.64 0.14", "C 0.65 3.96 0.19", "C 2.99 -1.73 0.00", "C 4.30 0.38 0.11", "C 3.11 2.54 0.19", "C -4.30 -0.38 -0.11", "C -3.11 -2.54 -0.19", "C -3.05 0.29 -0.10", "N -1.94 -0.48 -0.19", "C -2.99 1.73 0.00", "C -0.65 -3.96 -0.19", "C 0.60 -4.64 -0.14", "C -1.91 -1.85 -0.23", "C -0.65 -2.58 -0.23"]}, "run_times": ["relaxation with r²SCAN+rVV10 in our DFT code (2 atoms): 4 s on 8 vCPUs (AMD EPYC).", "starting structures, relaxed by the learned potential PET-MAD-S 1.6 (70 atoms): 80 s on 4 vCPUs (AMD EPYC).", "r²SCAN+rVV10 relaxations in our DFT code, with searches for lower electronic states, 7 runs (70 to 71 atoms): 123 to 308 s each on 16 vCPUs (AMD EPYC).", "a search for resting places and paths, by the learned potential PET-MAD-S 1.6 (71 atoms): 453 s on 8 vCPUs (AMD EPYC).", "r²SCAN+rVV10 climbing elastic band in our DFT code, with a search for lower electronic states at its top, 2 runs (71 atoms): 754 to 975 s each on 16 vCPUs (AMD EPYC).", "single points in our DFT code, with searches for lower electronic states, by r²SCAN+rVV10, rev-vdW-DF2, RPBE, 4 runs (1 to 71 atoms): 44 to 482 s each on 16 vCPUs (AMD EPYC).", "HSE06+rVV10 single point in our DFT code, started from r²SCAN+rVV10's, with searches for lower electronic states, 4 runs (1 to 71 atoms): 12 to 43 s each on one H200.", "single points in our DFT code, with searches for lower electronic states, by r²SCAN+rVV10 (70 atoms): 141 s on 16 vCPUs (AMD EPYC).", "r²SCAN+rVV10 relaxation of the solid metal in our DFT code (1 atoms): 9 s on 8 vCPUs (AMD EPYC)."]}